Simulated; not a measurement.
{"formula": "Y3FeNi8", "space_group": "R-3m", "property": "relaxed structure and formation energy", "method": {"name": "r²SCAN", "program": "dft", "known_error": "On magnetic metals in our tests, it missed measured formation enthalpies by 0.08 eV per atom and volumes by 2% on average. Its competing phases and elements may have used any of our builds. Put on one zero, their energies agreed within 0.13 meV per atom in nine of ten, but about one magnetic run in fifty ended in another state."}, "notes": ["A learned potential took the relaxation's first steps, and DFT finished it. No distortion of lower symmetry was looked for, except any that an order of spins or orbitals brings, so the crystal may be unstable against one.", "The hull is built from a list of measured and predicted phases of these elements, in the same method. Most of those were relaxed by a learned potential and then loosely by DFT, which in a few left the potential's cell as it was.", "In our tests the cohesive energies of 22 transition metals missed by 0.4 eV per atom on average, and a compound carries its elements' errors in proportion.", "The states at the Fermi level are averaged over about 0.1 eV.", "A label such as Y1 counts that element's sites, in the structure's order.", "Our list of phases has no other structure of this formula, so none was compared.", "r²SCAN puts the magnetic metals Cr, Fe and Co too low in energy beside many of their compounds, so one that has been made can seem unstable, most of all where that element is among its competing phases. In our tests, the formation energies of CoSb, Co₂P, Zr₂Co, HfCo₂, FeGe, FeSi and Cr₃Si lay about 0.1 to 0.2 eV per atom above measured ones, but those of Pt's alloys with Cr or Fe (CrPt₃, FePt, FePt₃ and Fe₃Pt) lay about as far below.", "r²SCAN can give a metal moments that are too large, or that the real one lacks, and can choose the wrong order."], "values": {"formation_energy_eV_per_atom": -0.281, "energy_above_hull_meV_per_atom": 48, "cohesive_energy_eV_per_atom": 4.8, "band_gap_eV": 0.0, "states_at_fermi_level_per_eV_per_atom": 0.87, "unenhanced_sommerfeld_coefficient_mJ_per_K2_per_mol_of_atoms": 2.05, "density_g_per_cm3": 7.63, "volume_Å3_per_atom": 14.37, "magnetic_order": "ferromagnetic", "kind_of_order_is_decided_in_this_method": true, "net_moment_μB_per_formula_unit": 4.27, "dimensions_of_bonding": 3, "is_polar": false, "nearest_neighbours_Å": {"Ni–Ni": 2.45, "Fe–Ni": 2.47, "Y–Ni": 2.83}, "neighbours": {"Y1": "18 Ni (6 at 2.89 and 12 at 3.19 Å) and 2 Y at 3.29 Å", "Y2": "9 Ni (6 at 2.83 and 3 at 3.03 Å), 3 Fe at 2.97 Å and 4 Y (3 at 3.19 and 1 at 3.29 Å)", "Fe": "6 Ni at 2.47 Å and 6 Y at 2.97 Å [icosahedron]", "Ni1": "9 Ni (6 at 2.45 and 3 at 2.89 Å) and 3 Y at 2.89 Å", "Ni2": "6 Ni (2 at 2.45, 2 at 2.48 and 2 at 2.53 Å), 1 Fe at 2.47 Å and 5 Y (2 at 2.83, 1 at 3.03 and 2 at 3.19 Å) [icosahedron]"}, "lowest_mixture_of_other_formulas": [{"formula": "Y15Ni32", "space_group": "F-43m", "share_of_atoms": 0.562, "formation_energy_eV_per_atom": -0.371, "structure_is_from": "the Materials Project"}, {"formula": "YFeNi4", "space_group": "Cmmm", "share_of_atoms": 0.423, "formation_energy_eV_per_atom": -0.283, "structure_is_by_analogy": true}, {"formula": "Fe8Ni", "space_group": "I4/mmm", "share_of_atoms": 0.014, "formation_energy_eV_per_atom": -0.044, "structure_is_from": "Alexandria"}], "energy_above_that_mixture_meV_per_atom": 48}, "structure": {"cell": {"a": 5.007, "c": 23.82}, "sites": [["Y", "3a", 0, 0, 0], ["Y", "6c", 0, 0, 0.1382], ["Fe", "3b", 0, 0, 0.5], ["Ni", "6c", 0, 0, 0.3338], ["Ni", "18h", 0.1649, 0.8351, 0.2504]], "relaxed_in": "r²SCAN", "before_relaxation": {"source": "a calculated one from the Open Quantum Materials Database", "space_group": "R-3m", "cell": {"a": 5.006, "c": 24.113}, "sites": [["Y", "3a", 0, 0, 0], ["Y", "6c", 0, 0, 0.1389], ["Fe", "3b", 0, 0, 0.5], ["Ni", "6c", 0, 0, 0.3334], ["Ni", "18h", 0.166, 0.834, 0.2504]]}}, "notes_on_the_results": {"notes": ["The formation energy is relative to hcp Y (ferromagnetic in r²SCAN, unlike the real metal; the moments lower that metal by about 40 meV per Y atom), ferromagnetic bcc Fe and ferromagnetic fcc Ni."]}, "run_times": {"relaxation_and_ground_state": ["The learned potential PET-OMat, first guess at the structure, which DFT may not use (12 atoms): 11 s on 4 vCPUs (AMD EPYC).", "r²SCAN single point, 5 runs (12 atoms): from 14 s (196 k-points, light settings) to 36 s (196 k-points, spin-polarised, light settings) on 4 vCPUs (Intel Xeon), summing to 2.0 min.", "r²SCAN single point, 7 runs (spin-polarised): from 15 s (24 atoms, 98 k-points, light settings) to 2.3 min (48 atoms, 169 k-points) on 16 vCPUs, summing to 6.2 min.", "r²SCAN relaxation, 3 runs (spin-polarised): from 19 s (12 atoms, 256 k-points, 5 steps) to 88 s (48 atoms, 64 k-points, 4 steps) on 16 vCPUs (Intel Xeon), summing to 2.5 min.", "r²SCAN single point with band energies (12 atoms, 500 k-points, bands at 150 k-points, spin-polarised): 63 s on 16 vCPUs (Intel Xeon).", "Together these used 2.8 vCPU-hours."]}}